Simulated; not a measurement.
{"formula": "TiMo2Cr", "space_group": "F-43m", "property": "orbital make-up of the electronic states", "method": {"name": "r²SCAN, with Löwdin's projections of the states", "program": "our DFT code", "known_error": "In our tests on 61 crystals, our DFT code and VASP agreed within 0.05 eV on a centre and 1 point on a share nine times in ten, but another choice of orbitals often changes a share by 10 to 60% of itself, and typically moves a centre by 0.1 eV, or by 0.3 for an early metal's d and 0.7 for a metal's p."}, "notes": ["Our DFT code projects the states on free atoms' orbitals, made orthogonal by Löwdin's method, and our own script averages over energy, so counts and shares are approximate.", "A shell's centre is the mean energy of the middle 80% of its filled states, over all its element's atoms, and its marks are the means around their 10% and 90% points. Its count includes its share of the bonds, so a formally empty shell has one too.", "Energies are from the Fermi level, and states are counted down to −17 eV. A shell may have gaps between its marks, so its centre is a mean and needn't be a level. Weight in a distant band can pull a mark far out, and the centre too.", "Densities of states are of both spins, and are converged to about 5%, except beside narrow peaks and in dips. Those at the Fermi level are averaged over about 0.1 eV, so beside a steep edge they take in its tail.", "The rest of the states lies in shells that aren't named, such as most elements' outer s, or in no orbital, as between the atoms. Most metals' empty p shells aren't projected on, so their neighbours' counts and shares take in part of that weight.", "The remaining notes are on the crystal's structure and ground state.", "r²SCAN puts the magnetic metals Cr, Fe and Co too low in energy beside many of their compounds, so one that has been made can seem unstable, most of all where that element is among its competing phases.", "r²SCAN can give a metal moments that are too large, or that the real one lacks, and can choose the wrong order."], "caution": "The crystal's structure or ground state is in some doubt; see the notes after the results.", "structure": {"cell": {"a": 6.195}, "sites": [["Ti", "4a", 0, 0, 0], ["Mo", "4b", 0.5, 0.5, 0.5], ["Mo", "4c", 0.25, 0.25, 0.25], ["Cr", "4d", 0.75, 0.75, 0.75]], "relaxed_in": "r²SCAN", "starting_structure": "a calculated one from the Open Quantum Materials Database"}, "values": {"filled_shells": {"Ti 3d": {"electrons_per_atom": 2.8, "centre_eV": -1.69, "lower_mark_eV": -3.6, "upper_mark_eV": -0.3}, "Mo 4d": {"electrons_per_atom": 5.3, "centre_eV": -2.3, "lower_mark_eV": -3.9, "upper_mark_eV": -0.6}, "Cr 3d": {"electrons_per_atom": 5.1, "centre_eV": -1.74, "lower_mark_eV": -3.4, "upper_mark_eV": -0.4}}, "states_at_the_fermi_level_per_eV_per_atom": 0.8, "mean_states_per_eV_per_atom_in_ranges_from_the_fermi_level": {"−1.5 to 0 eV": 1.24, "−0.3 to 0 eV": 1.07, "0 to 0.3 eV": 0.63, "0 to 1.5 eV": 0.73}, "shares_at_the_fermi_level_percent": {"Cr 3d": 30, "Mo 4d": 29, "Ti 3d": 24, "the rest": 17}, "states_at_the_fermi_level_per_eV_per_atom_of_its_element": {"Ti 3d": 0.78, "Mo 4d": 0.47, "Cr 3d": 0.97}}, "ground_state": {"method": "r²SCAN", "program": "our DFT code", "energy_above_hull_meV_per_atom": 133, "magnetic_order": "antiferromagnetic"}, "notes_on_the_results": {"notes": ["Within 1.5 eV of the Fermi level the density of states, per eV and atom and averaged over about 0.1 eV, is highest (1.58) at the upper end of that range. Within 1.5 eV of the Fermi level it is lowest (0.49) at +0.35 eV.", "The remaining notes are on the crystal's structure and ground state.", "In its magnetic order, a distortion strains the crystal by up to 0.6%, which is averaged out in the structure that is given."]}, "run_times": {"this_property": ["Our DFT code, r²SCAN single point with density of states (8 atoms, 384 k-points, 2,475-point k-mesh for the density of states, spin-polarised): 97 s on 16 vCPUs (Intel Xeon)."]}}